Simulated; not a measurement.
{"title": "On MgF₂(110), one Mg atom takes 2 HCOO in exchange for the surface's halide", "sort": "ligand exchange", "process": "A model of a step in thermal atomic layer etching. Materials and reagents are varied systematically, so this pair needn't be a known or workable etch.", "surface": "MgF₂(110). The reacting atom is one of the top Mg atoms, chosen for its low coordination. It starts with 5 F as neighbours, of which no F is terminal.", "notation": "Each energy is that of its equation's right side less the left, so it's negative where energy is released. What isn't in square brackets is a gas.", "series": [{"series": "On fluorides and fluorinated surfaces, a metal atom takes 2 HCOO in exchange for the surface's halide", "what_changes": "the surface", "here": "MgF₂(110)"}, {"series": "On the (110) face of a rutile difluoride, a metal atom takes 2 HCOO in exchange for the surface's halide", "what_changes": "the compound", "here": "MgF₂"}, {"series": "On MgF₂(110), one Mg atom takes 2 of an anionic ligand in exchange for the surface's halide", "what_changes": "the ligand", "here": "HCOO"}, {"series": "On MgF₂(110), one Mg atom takes one HCOO after another", "what_changes": "their number", "here": 2}, {"series": "On fluorides and fluorinated surfaces, a metal atom takes as many HCOO as its valence", "what_changes": "the surface", "here": "MgF₂(110)"}], "method": {"slab": "The slab was cut from the crystal, at r²SCAN+rVV10's lattice, as a stoichiometric and nonpolar one whose ending the learned potential PET-MAD chose. Both its sides were relaxed in r²SCAN+rVV10 before its lowest atoms were held. For this record DFT relaxed all but the 40 held atoms of the slab's 144 (Mg₄₈F₉₆), in a periodic cell of 13.02 by 13.78 Å at 62° (1.58 nm²) that is 30 Å high.", "dft": "Plane-wave PAW DFT in our DFT code, with a cutoff of 570 eV (around which the plane waves fade out), the Γ point alone, Gaussian smearing of 0.02 eV and a dipole correction. Each gas is one molecule in a box, at the same cutoff. Structures were converged on r²SCAN+rVV10's own forces, to 0.03 eV/Å unless a doubt says otherwise, by our optimiser, in which a learned potential only chooses the next point. Each energy is then a single point with a search for lower electronic states, magnetic ones included. The values in HSE06-D3(BJ), rev-vdW-DF2, RPBE and ωB97M-V are such single points on r²SCAN+rVV10's structures, and not those methods' own minima or saddles. RPBE has no dispersion term, so can put a state that dispersion binds, as it does a large adsorbed molecule, far too high.", "search": "Each changed surface was searched with the potential PET-MAD-S 1.6, learned from r²SCAN without spin, with D3(BJ) added, in 144 to 528 relaxations from random starts, short hot dynamics, ligands placed anew and hops of anions. Only forms in which every ligand is whole and bonded to the reacting atom, and no other metal atom has moved by over 1.6 Å, were counted. Those counts include a deeper search, from new starts and with more moves of anions, for the surface with 2 HCOO on its Mg atom and 2 F fewer and the surface without its Mg atom and 2 F. The vacancy was also searched without the limit on moves. Molecules' shapes and spins were searched with the learned potential OrbMol-v2. DFT relaxed the lowest one or few of each, and its own lowest is given. A lower form may exist.", "crystal": "The bulk crystal is MgF₂ in the space group P4_2/mnm, relaxed in r²SCAN+rVV10, with a 5×5×7 mesh of k-points."}, "known_errors": ["This sort missed our check against the temperatures at which chlorosilanes and TiCl₄ begin to etch fluoride powders, which tests only an order. Over 17 cases, the energy of an atom's whole removal from one flat face in r²SCAN+rVV10 put 28 of 38 like pairs (74%) in the measured order, where the mark was 75% and chance gives 50%. Those cases rest on seven slabs, and no other ligand or sort of surface was tested.", "A search with twice the effort and another seed led DFT to a form of one of the changed surfaces over 0.1 eV lower in 11 of 46 repeated cases (by up to 1.33 eV). Those repeats were made without any deeper search. On halides, slabs with 1.5 to 2.1 times the atoms changed 12 cases' energies by 0.076 eV on average (2.1% of their mean size), and by at most 0.22. VASP, on the same structures and where it found the same total moments, changed 26 cases' energies by 0.035 eV on average (1.3% of their mean size), and by at most 0.18. A finer k-mesh changed 24 cases' energies by 0.007 eV on average (0.2% of their mean size), and by at most 0.08.", "With two or more ligands on the atom, one search alone can miss a far lower form. ", "Molecules and crystals passed our check of the changes between like cases, against measured or tabulated enthalpies, which include the vibrations that these energies lack. r²SCAN+rVV10's mean errors, with their shares of the enthalpies' mean size, were 0.17 eV (5%) for 19 sublimations of halides, 0.10 eV (9%) for 13 gaseous dimers and adducts, 0.31 eV (33%) for 9 gas reactions that each exchange two to four F for Cl (half of it from InF₃ alone) and 0.33 eV (35%) for 4 reactions that form gaseous acetylacetonates. In the first two groups its values mostly lie above the enthalpies. On r²SCAN+rVV10's structures the four shares were 4, 8, 50 and 52% in HSE06-D3(BJ); 11, 10, 39 and 46% in rev-vdW-DF2; 43, 42, 41 and 53% in RPBE; 4, 5, 35 and 24% in ωB97M-V.", "Energies are electronic ones, extrapolated to no smearing, with no zero-point, thermal or entropy terms and no spin–orbit coupling. They hold for this slab and coverage, and the slab's size wasn't varied for this case.", "These are differences between minima. No barrier was calculated, nor any decomposition of the ligands, and each gas is the one written molecule, though some would condense or form larger ones."], "values": [{"quantity": "energy to take up the last ligand from its acid", "definition": "[the surface with 1 HCOO on its Mg atom and 1 F fewer] + HCOOH → [the surface with 2 HCOO on its Mg atom and 2 F fewer] + HF", "eV": {"r²SCAN+rVV10": 0.2, "HSE06-D3(BJ)": 0.22, "rev-vdW-DF2": 0.33, "RPBE": 0.84, "ωB97M-V": 0.15}, "agreement": "The 4 methods with dispersion agree on the sign, and span 0.18 eV, or 90% of r²SCAN+rVV10's value. RPBE, without dispersion, has the same sign as r²SCAN+rVV10."}, {"quantity": "energy for the atom to leave with its ligands", "definition": "[the surface with 2 HCOO on its Mg atom and 2 F fewer] → [the surface without its Mg atom and 2 F] + Mg(HCOO)₂", "eV": {"r²SCAN+rVV10": 5.5, "HSE06-D3(BJ)": 5.21, "rev-vdW-DF2": 4.66, "RPBE": 2.81, "ωB97M-V": 5.37}, "agreement": "The 4 methods with dispersion agree on the sign, and span 0.84 eV, or 15% of r²SCAN+rVV10's value. RPBE, without dispersion, has the same sign as r²SCAN+rVV10."}, {"quantity": "energy for the atom to leave as its plain halide", "definition": "[the starting surface] → [the surface without its Mg atom and 2 F] + MgF₂", "eV": {"r²SCAN+rVV10": 6.21, "HSE06-D3(BJ)": 5.95, "rev-vdW-DF2": 5.42, "RPBE": 4.37, "ωB97M-V": 5.95}, "agreement": "The 4 methods with dispersion agree on the sign, and span 0.79 eV, or 13% of r²SCAN+rVV10's value. RPBE, without dispersion, has the same sign as r²SCAN+rVV10."}, {"quantity": "energy of the whole removal from this site", "definition": "[the starting surface] + 2 HCOOH → [the surface without its Mg atom and 2 F] + Mg(HCOO)₂ + 2 HF", "eV": {"r²SCAN+rVV10": 5.31, "HSE06-D3(BJ)": 5.05, "rev-vdW-DF2": 4.7, "RPBE": 3.76, "ωB97M-V": 5.11}, "agreement": "The 4 methods with dispersion agree on the sign, and span 0.61 eV, or 11% of r²SCAN+rVV10's value. RPBE, without dispersion, has the same sign as r²SCAN+rVV10."}, {"quantity": "energy of the vacancy's healing", "definition": "[the surface without its Mg atom and 2 F] → [the surface without its Mg atom and 2 F, with its other metal atoms free to change sites]", "eV": {"HSE06-D3(BJ)": -0.99, "rev-vdW-DF2": -1.0, "RPBE": -0.99, "ωB97M-V": -1.03}}, {"quantity": "energy of the whole removal from the bulk crystal", "definition": "[one Mg atom's share of the bulk crystal] + 2 HCOOH → Mg(HCOO)₂ + 2 HF", "eV": {"r²SCAN+rVV10": 3.48, "HSE06-D3(BJ)": 3.34, "rev-vdW-DF2": 3.1, "RPBE": 2.42, "ωB97M-V": 3.33}, "agreement": "The 4 methods with dispersion agree on the sign, and span 0.38 eV, or 11% of r²SCAN+rVV10's value. RPBE, without dispersion, has the same sign as r²SCAN+rVV10."}], "notes": ["In the search for the surface with 2 HCOO on its Mg atom and 2 F fewer, the learned potential met a form 0.49 eV below its own lowest, in which a ligand was no longer bonded to the reacting atom, and which DFT didn't calculate. That form was passed over, so the state may be metastable.", "The energies of leaving and removal are to the vacancy at the atom's own site. Adding the energy of healing gives them once its neighbours have moved."], "states": {"about": "All of these are r²SCAN+rVV10's, unless a key names another method. An atom's number is its place in the cell, and a bonded neighbour is any atom within about 1.3 times the sum of the covalent radii. A slab's gap and edges are those of the whole thin slab at its k-points, surface states and underside included, so they aren't the material's own. Where a molecule has no bound empty level, its LUMO is a state of its box. The dipole is the whole cell's, and is positive where its positive end is on top. Numbers differ from state to state. Positions are those of the reacting atom, its ligands and their bonded neighbours, or of the atoms around a vacancy, with the vacuum along +z.", "each": [{"state": "the starting surface", "formula": "Mg₄₈F₉₆", "bonded_neighbours_Å": {"Mg47": "F111 1.91, F96 1.96, F128 1.96, F121 1.96, F118 1.96"}, "bonds_that_tie_it_to_the_surface_Å": {"Mg47": [1.91, 1.96, 1.96, 1.96, 1.96]}, "bader_charges_e": {"Mg47": 1.8}, "gap_eV": {"r²SCAN+rVV10": 6.8, "HSE06-D3(BJ)": 8.13}, "band_edges_from_the_vacuum_eV": {"r²SCAN+rVV10": {"highest_filled": -9.19, "lowest_empty": -2.39}, "HSE06-D3(BJ)": {"highest_filled": -10.33, "lowest_empty": -2.2}}, "dipole_e_Å": 0.01, "positions_Å": "Mg47 3.25 3.04 13.72; F96 2.03 4.55 13.90; F111 3.25 3.04 11.81; F118 4.48 1.52 13.90; F121 4.49 4.55 13.90; F128 2.03 1.52 13.91"}, {"state": "the surface with 1 HCOO on its Mg atom and 1 F fewer", "formula": "Mg₄₈CHO₂F₉₅", "bonded_neighbours_Å": {"Mg47": "F121 2.00, F118 2.00, F111 2.01, F96 2.02, F128 2.02, O146 2.04"}, "bonds_that_tie_it_to_the_surface_Å": {"Mg47": [2.0, 2.0, 2.01, 2.02, 2.02]}, "ligands'_bonds_to_metal_atoms_Å": ["HCOO: O144–Mg20 2.08, O144–Mg22 2.08, O146–Mg47 2.04"], "rise_from_its_starting_place_Å": 0.15, "bader_charges_e": {"Mg47": 1.79, "O144": -1.39, "O146": -1.3, "sum over the ligands": -0.87}, "gap_eV": {"r²SCAN+rVV10": 6.05, "HSE06-D3(BJ)": 7.21}, "dipole_e_Å": 0.22}, {"state": "the surface with 2 HCOO on its Mg atom and 2 F fewer", "formula": "Mg₄₈C₂H₂O₄F₉₄", "other_starts_relaxed_by_dft_lie_higher_by_eV": [0.0], "bonded_neighbours_Å": {"Mg47": "F110 1.99, F117 1.99, F127 2.00, F120 2.00, O149 2.05, O143 2.09"}, "bonds_that_tie_it_to_the_surface_Å": {"Mg47": [1.99, 1.99, 2.0, 2.0]}, "ligands'_bonds_to_metal_atoms_Å": ["HCOO: O143–Mg22 2.12, O143–Mg47 2.09, O143–Mg48 2.16, C144–Mg48 2.45, O145–Mg48 2.08", "HCOO: O147–Mg34 2.08, O147–Mg36 2.09, O149–Mg47 2.05"], "rise_from_its_starting_place_Å": 0.13, "bader_charges_e": {"Mg47": 1.79, "O143": -1.41, "O145": -1.27, "O147": -1.39, "O149": -1.31, "sum over the ligands": -1.75}, "gap_eV": {"r²SCAN+rVV10": 6.1, "HSE06-D3(BJ)": 7.32}, "band_edges_from_the_vacuum_eV": {"r²SCAN+rVV10": {"highest_filled": -8.25, "lowest_empty": -2.15}, "HSE06-D3(BJ)": {"highest_filled": -9.19, "lowest_empty": -1.87}}, "dipole_e_Å": 0.25, "positions_Å": "Mg22 -0.02 4.53 13.90; Mg34 6.55 1.47 13.81; Mg36 6.54 4.59 13.81; Mg47 3.41 3.00 13.85; Mg48 3.39 6.14 13.80; F110 3.19 3.04 11.87; F117 4.58 1.41 13.58; F120 4.59 4.59 13.57; F127 2.09 1.50 13.98; O143 2.06 4.52 14.33; C144 2.22 4.94 15.58; O145 3.01 5.84 15.82; H146 1.62 4.43 16.34; O147 6.28 3.02 15.16; C148 5.34 3.01 16.03; O149 4.13 2.94 15.76; H150 5.64 3.06 17.09"}, {"state": "HCOOH", "formula": "CH₂O₂", "bonded_neighbours_Å": {"H1": "O2 0.97"}, "bader_charges_e": {"H1": 0.59, "O4": -1.21}}, {"state": "HF", "formula": "HF", "bonded_neighbours_Å": {"H1": "F2 0.92"}, "bader_charges_e": {"H1": 0.72, "F2": -0.72}}, {"state": "the surface without its Mg atom and 2 F", "formula": "Mg₄₇F₉₄", "other_starts_relaxed_by_dft_lie_higher_by_eV": [0.09, 0.3], "bonded_neighbours_Å": {"F109": "Mg31 1.88, Mg29 1.89", "F94": "Mg47 1.87, Mg22 1.88", "F116": "Mg46 1.85, Mg34 1.88", "F125": "Mg20 1.86, Mg46 1.88", "Mg47": "F94 1.87, F131 1.89, F112 1.94, F97 2.03, F121 2.07", "Mg36": "F130 1.87, F131 1.88, F117 1.92, F119 2.04, F118 2.06", "Mg22": "F94 1.88, F127 1.89, F96 1.94, F126 1.98, F95 2.09", "Mg20": "F125 1.86, F133 1.90, F124 1.94, F126 1.99, F93 2.02"}, "gap_eV": {"r²SCAN+rVV10": 6.23, "HSE06-D3(BJ)": 7.53}, "dipole_e_Å": 0.28, "positions_Å": "Mg20 -0.02 1.34 13.72; Mg22 0.05 4.73 13.71; Mg36 6.48 4.38 13.76; Mg47 3.29 5.99 13.79; F94 1.91 4.73 13.98; F109 3.29 3.06 11.81; F116 4.62 1.34 13.96; F125 1.82 1.34 13.99"}, {"state": "Mg(HCOO)₂", "formula": "MgC₂H₂O₄", "bonded_neighbours_Å": {"Mg1": "O2 2.01, O4 2.01, O8 2.01, O6 2.01, C3 2.29, C7 2.29"}, "bader_charges_e": {"Mg1": 1.75, "O2": -1.32, "O4": -1.32, "O6": -1.32, "O8": -1.32}, "homo_lumo_gap_eV": {"r²SCAN+rVV10": 6.41, "HSE06-D3(BJ)": 7.83}, "positions_Å": "Mg1 8.18 9.00 8.19; O2 6.57 8.05 8.92; C3 7.34 7.04 9.04; O4 8.55 7.10 8.69; H5 6.93 6.11 9.44; O6 8.52 10.11 6.55; C7 9.02 10.96 7.34; O8 9.07 10.76 8.59; H9 9.43 11.89 6.93"}, {"state": "MgF₂", "formula": "MgF₂", "bonded_neighbours_Å": {"Mg1": "F3 1.74, F2 1.74"}, "bader_charges_e": {"Mg1": 1.78, "F3": -0.89}}, {"state": "the surface without its Mg atom and 2 F, with its other metal atoms free to change sites", "formula": "Mg₄₇F₉₄", "bonded_neighbours_Å": {"Mg22": "F95 1.91, F110 1.92, F120 1.97, F117 1.98, F127 1.99", "F110": "Mg22 1.92, Mg29 1.98, Mg31 1.99", "F117": "Mg46 1.95, Mg22 1.98, Mg34 2.05", "F95": "Mg22 1.91, Mg47 1.91", "F127": "Mg46 1.99, Mg22 1.99, Mg20 2.01", "F120": "Mg22 1.97, Mg47 1.97, Mg36 1.98", "Mg20": "F94 1.87, F133 1.90, F126 1.96, F93 2.01, F127 2.01", "Mg24": "F97 1.87, F128 1.90, F100 1.96, F99 2.01, F98 2.01"}, "gap_eV": {"r²SCAN+rVV10": 6.66, "HSE06-D3(BJ)": 7.96}, "dipole_e_Å": 0.46}]}, "run_times": ["r²SCAN+rVV10 relaxation in our DFT code, with the learned potential PET-MAD choosing the steps, 8 runs (141 to 150 atoms): 34 to 125 s each on 16 vCPUs (AMD EPYC, Intel Xeon).", "r²SCAN+rVV10 single point in our DFT code, with a search for lower electronic states, 8 runs (141 to 150 atoms): 56 to 371 s each on 16 vCPUs (AMD EPYC, Intel Xeon).", "search for low forms with the learned potential PET-MAD and D3(BJ), 7 runs (141 to 150 atoms): 1,390 to 3,923 s each on 16 vCPUs (AMD EPYC, Intel Xeon).", "search for low forms with the learned potential PET-MAD and D3(BJ) (144 atoms): 3,133 s on 32 vCPUs (AMD EPYC).", "rev-vdW-DF2 single point in our DFT code, with a search for lower electronic states, 5 runs (141 to 150 atoms): 37 to 132 s each on 16 vCPUs (AMD EPYC, Intel Xeon).", "RPBE single point in our DFT code, with a search for lower electronic states, 5 runs (141 to 150 atoms): 31 to 95 s each on 16 vCPUs (AMD EPYC, Intel Xeon).", "HSE06-D3(BJ) single point in our DFT code, with a search for lower electronic states, 3 runs (144 to 150 atoms): 17 to 19 s each on one H100.", "ωB97M-V single point in our DFT code, with a search for lower electronic states, 3 runs (141 to 144 atoms): 32 to 34 s each on one H200.", "ωB97M-V single point in our DFT code, with a search for lower electronic states, 2 runs (147 to 150 atoms): 45 s each on one H100.", "search for a molecule's low forms with the learned potential OrbMol-v2, 4 runs (2 to 9 atoms): 11 to 21 s each on 8 vCPUs (AMD EPYC).", "r²SCAN+rVV10 relaxation of a molecule in our DFT code, with the learned potential OrbMol-v2 choosing the steps, 4 runs (2 to 9 atoms): 12 to 29 s each on 16 vCPUs (AMD EPYC, Intel Xeon).", "r²SCAN+rVV10 single point of a molecule in our DFT code, with a search for lower electronic states, 4 runs (2 to 9 atoms): 31 to 46 s each on 8 vCPUs (AMD EPYC).", "rev-vdW-DF2 single point of a molecule in our DFT code, with a search for lower electronic states, 4 runs (2 to 9 atoms): 17 to 32 s each on 8 vCPUs (AMD EPYC).", "RPBE single point of a molecule in our DFT code, with a search for lower electronic states, 4 runs (2 to 9 atoms): 9 to 16 s each on 8 vCPUs (AMD EPYC).", "HSE06-D3(BJ) single point of a molecule in our DFT code, with a search for lower electronic states, 3 runs (2 to 5 atoms): 19 to 28 s each on 8 vCPUs (AMD EPYC).", "ωB97M-V single point of a molecule in our DFT code, with a search for lower electronic states, 3 runs (2 to 5 atoms): 62 to 72 s each on 8 vCPUs (AMD EPYC).", "HSE06-D3(BJ) single point in our DFT code, with a search for lower electronic states, 2 runs (141 atoms): 14 to 17 s each on one H200.", "HSE06-D3(BJ) single point of a molecule in our DFT code, with a search for lower electronic states (9 atoms): 31 s on 16 vCPUs (AMD EPYC).", "ωB97M-V single point of a molecule in our DFT code, with a search for lower electronic states (9 atoms): 103 s on 16 vCPUs (AMD EPYC).", "r²SCAN+rVV10 single point of the bulk crystal in our DFT code, with a search for lower electronic states (6 atoms): 4 s on 16 vCPUs (AMD EPYC).", "rev-vdW-DF2 single point of the bulk crystal in our DFT code, with a search for lower electronic states (6 atoms): 4 s on 16 vCPUs (AMD EPYC).", "RPBE single point of the bulk crystal in our DFT code, with a search for lower electronic states (6 atoms): 3 s on 16 vCPUs (AMD EPYC).", "HSE06-D3(BJ) single point of the bulk crystal in our DFT code, with a search for lower electronic states (6 atoms): 53 s on 16 vCPUs (AMD EPYC).", "ωB97M-V single point of the bulk crystal in our DFT code, with a search for lower electronic states (6 atoms): 18 s on one H200."]}